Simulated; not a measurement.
{"formula": "FeWO4", "space_group": "P2/c", "property": "relaxed structure and ground state", "method": {"name": "PBEsol", "program": "dft", "in_general": "The crystal is relaxed with density functional theory in a plane-wave PAW code, using PBEsol, a GGA functional, with spin. DFT starts from a learned potential's guess (PET-MAD or PET-OMat) where that lies near the starting structure, and from the starting structure too where the guess goes far. A few collinear magnetic orders are tried wherever a moment survives, and the relaxation keeps the starting symmetry unless such an order lowers it. All this is at 0 K, for perfectly ordered crystals, without zero-point energy, spin–orbit coupling, a Hubbard U or long-range dispersion forces.", "caveats": ["The ground state's runs didn't search the filling of the open d or f shell, so a state of lower energy, perhaps with a gap, may have been missed."]}, "values": {"volume_Å3_per_atom": 10.73, "density_g_per_cm3": 7.83, "formation_energy_eV_per_atom": -1.808, "band_gap_eV": 0.0, "magnetic_order": "antiferromagnetic", "net_spin_moment_μB_per_formula_unit": 0.0, "largest_atomic_spin_moment_μB": 3.23}, "structure": {"cell": {"a": 4.643, "b": 5.644, "c": 4.914, "beta": 89.32}, "sites": [["Fe", "2e", 0, 0.1481, 0.25], ["W", "2f", 0.5, 0.6728, 0.25], ["O", "4g", 0.2419, 0.127, 0.5983], ["O", "4g", 0.2783, 0.3869, 0.0753]], "relaxed_in": "PBEsol", "starting_structure": "a measured one from the Crystallography Open Database", "before_relaxation": {"space_group": "P2/c", "cell": {"a": 4.73, "b": 5.703, "c": 4.952, "beta": 90}, "sites": [["Fe", "2e", 0, 0.1744, 0.25], ["W", "2f", 0.5, 0.6799, 0.25], ["O", "4g", 0.2462, 0.1256, 0.6096], ["O", "4g", 0.2841, 0.395, 0.066]]}}, "measured": ["Measured at an unlisted temperature: a = 4.730 Å, b = 5.703 Å, c = 4.952 Å and β = 90.00° (Zeitschrift für Kristallographie 124, 192, 1967; COD 9008124). The relaxed volume is 3.6% smaller. In the measured cell, the relaxed fractional coordinates put every atom within 0.15 Å of its measured place."], "notes_on_the_results": {"notes": ["Relaxed FeWO₄: space group P2/c, 12 atoms in the primitive cell, 10.73 Å³ per atom, 7.83 g/cm³", "Neighbours: Fe has 6 O (4 at 2.05 and 2 at 2.06 Å) [FeO₆ octahedron, angles 82 to 98°]. W has 6 O (2 at 1.81, 2 at 1.92 and 2 at 2.10 Å) [WO₆ octahedron, uneven bonds, angles 78 to 103°]. O1 has 1 W at 1.81 Å and 2 Fe at 2.05 and 2.06 Å. O2 has 2 W at 1.92 and 2.10 Å and 1 Fe at 2.05 Å. The shortest Fe–Fe distance is 2.97 Å, W–W 3.14 Å and Fe–W 3.51 Å.", "Formation energy: −1.808 eV per atom, from hcp Fe (space group P6_3/mmc, antiferromagnetic in PBEsol, unlike the real metal; PBEsol puts this form 37 meV per atom lower than bcc Fe), bcc W (space group Im-3m) and O₂ molecules.", "Magnetism: antiferromagnetic, with no net moment. Spins are parallel out to 2.97 Å, and opposed in all of the Fe–Fe pairs at 4.64 Å and in none at 4.67 Å. The spins form alternating (100) layers, 4.6 Å apart. The moments within atomic spheres, whose radii are about 0.4 of each atom's shortest bond and so grow with it, are Fe ±3.23, O1 ±0.05 μB.", "This is the lowest state found from 13 collinear starts. On the structure relaxed from parallel spins, rougher runs with fewer k-points give the states these energies in meV per Fe, by the share of Fe–Fe pairs that are opposed: this order (none at 3.00 Å, half at 4.64 Å, all at 5.51 Å and none at 5.65 Å), −13.0; none at 3.00 Å, all at 4.64 Å, all at 5.51 Å and all at 5.65 Å, −4.3; none at 3.00 Å, half at 4.64 Å, none at 5.51 Å and all at 5.65 Å, −3.1; parallel, 0; all at 3.00 Å, half at 4.64 Å, all at 5.51 Å and none at 5.65 Å, +96. With each relaxed and with the full k-points, this state lies 15.5 meV per Fe below parallel spins. The list leaves out further states, from +35 up.", "Band gap (PBEsol): none, or under 0.05 eV, as the valence and conduction bands touch or nearly do. The density of states at the Fermi level, averaged over about 0.1 eV, is 0.33 per eV per atom."]}, "run_times": {"this_calculation": ["PBEsol single point, 10 runs: from 10 s (12 atoms, 144 k-points, light settings) to 48 s (12 atoms, 144 k-points, spin-polarised, light settings) on 4 vCPUs (Intel Xeon), summing to 4.2 min.", "PBEsol single point, 12 runs (spin-polarised): from 5 s (24 atoms, 80 k-points, light settings) to 45 s (24 atoms, 330 k-points) on 16 vCPUs, summing to 2.9 min.", "PBEsol relaxation, 6 runs: from 11 s (12 atoms, 336 k-points, 2 steps) to 97 s (24 atoms, 150 k-points, spin-polarised, 6 steps) on 16 vCPUs, summing to 5.8 min.", "PBEsol single point with band energies (24 atoms, 336 k-points, bands at 254 k-points, spin-polarised): 67 s on 16 vCPUs (AMD EPYC).", "Together these used 2.9 vCPU-hours."]}}